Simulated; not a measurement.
{"formula": "Hf2ON2", "space_group": "I4/mmm", "property": "electronic permittivity and Born charges", "method": {"name": "HSE06 perturbation theory, with the ions held, on the structure from r²SCAN", "program": "dft", "known_error": "In our tests of HSE06 on 19 crystals without moments, the electronic permittivity was typically 2% from the measured one, and at worst 35% too low."}, "notes": ["The indices and the reflectance, at normal incidence, hold well below the gap and above the vibrations, and the polarisability is by Clausius and Mossotti's relation. A single permittivity is a mean over directions, and the single index and the reflectance follow from the mean electronic permittivity. The principal indices are listed lowest first, and the birefringence is their spread.", "Tensors have x along a and y in the plane of a and b, and a Born tensor is that of the atom at its site's listed position, with a row for each direction of the field.", "The structure's stability wasn't tested in HSE06.", "The values leave out spin–orbit coupling.", "The remaining notes are on the crystal's structure and ground state.", "The gap in r²SCAN is typically 20 to 30% too narrow, by our tests."], "structure": {"cell": {"a": 3.991, "c": 10.852}, "sites": [["Hf", "4e", 0, 0, 0.179], ["O", "2a", 0, 0, 0], ["N", "4d", 0, 0.5, 0.25]], "relaxed_in": "r²SCAN", "starting_structure": "a calculated one from the Open Quantum Materials Database"}, "values": {"electronic_permittivity": 4.58, "refractive_index": 2.14, "principal_refractive_indices": [1.916, 2.242, 2.242], "birefringence": 0.326, "reflectance_below_the_gap": 0.132, "electronic_polarisability_Å3_per_formula_unit": 11.2, "electronic_permittivity_tensor": [[5.03, 0, 0], [0, 5.03, 0], [0, 0, 3.67]], "born_charges_e": [{"site": "Hf", "mean": 4.51, "tensor": [[4.82, 0, 0], [0, 4.82, 0], [0, 0, 3.91]]}, {"site": "O", "mean": -2.24, "tensor": [[-0.76, 0, 0], [0, -0.76, 0], [0, 0, -5.19]]}, {"site": "N", "mean": -3.4, "tensor": [[-4.44, 0, 0], [0, -4.44, 0], [0, 0, -1.31]]}]}, "ground_state": {"method": "r²SCAN", "program": "dft", "energy_above_hull_meV_per_atom": 46, "magnetic_order": "none"}, "notes_on_the_results": {"notes": ["The remaining notes are on the crystal's structure and ground state.", "The crystal's relaxation began in space group C2/m with 5 atoms in the primitive cell, and ended within 0.03 Å of the higher symmetry of space group I4/mmm.", "The crystal lies 46 meV per atom above another structure of this formula, one from the Materials Project in space group P1."]}, "run_times": {"this_property": ["HSE06 single point (5 atoms, 75 k-points): 36 s on 16 vCPUs (AMD EPYC).", "HSE06 DFPT permittivity and Born charges with their ground state (5 atoms, 75 k-points, 144-point k-mesh for the field's response in a reduced basis, 3×3×3 k-mesh for the exact exchange in that response): 4.8 min on 32 vCPUs (AMD EPYC).", "Together these used 2.7 vCPU-hours."]}}